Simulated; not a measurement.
{"formula": "Fe2Pd6Ga", "space_group": "Fmmm", "property": "Bader charges", "method": {"name": "r²SCAN, with Bader's analysis of the density", "program": "our DFT code", "known_error": "In our tests on over 100 crystals, our DFT code's and VASP's mean charges of an element differed by 0.01 e in the median, and by about 0.3 e at most, in perchlorates, where our DFT code's match a calculation with all the electrons."}, "notes": ["A Bader charge is not an oxidation state: in a salt it's usually smaller, and in an alloy it also counts how the atoms share the space.", "Our own script averages the atoms' charges, and gives any maximum of the density on a bond between two like atoms of a non-metal or metalloid to those atoms.", "Electrons between the atoms, as in an electride, count as an atom's unless the density has a maximum there.", "The remaining notes are on the crystal's structure and ground state.", "r²SCAN puts the magnetic metals Cr, Fe and Co too low in energy beside many of their compounds, so one that has been made can seem unstable, most of all where that element is among its competing phases.", "r²SCAN can give a metal moments that are too large, or that the real one lacks, and can choose the wrong order."], "caution": "The crystal's structure or ground state is in some doubt; see the notes after the results.", "values": {"mean_charges_e": {"Fe": 0.8, "Pd": -0.37, "Ga": 0.64}, "mean_basin_volumes_Å3": {"Fe": 10.2, "Pd": 16.3, "Ga": 11.2}}, "structure": {"cell": {"a": 4.141, "b": 10.053, "c": 12.447}, "sites": [["Fe", "8i", 0, 0, 0.333], ["Pd", "8h", 0, 0.3472, 0], ["Pd", "16m", 0, 0.1529, 0.167], ["Ga", "4a", 0, 0, 0]], "relaxed_in": "r²SCAN", "starting_structure": "a calculated one from the Alexandria database"}, "ground_state": {"method": "r²SCAN", "program": "our DFT code", "energy_above_hull_meV_per_atom": 25, "magnetic_order": "ferromagnetic", "kind_of_order_is_decided_in_this_method": false}, "notes_on_the_results": {"notes": ["The remaining notes are on the crystal's structure and ground state.", "The magnetic order is undecided, since the lowest states are too close to rank with confidence."]}, "run_times": {"this_property": ["Our DFT code, r²SCAN single point with Bader charges (9 atoms, 648 k-points, spin-polarised): 36 s on 16 vCPUs (AMD EPYC)."]}}